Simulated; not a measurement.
{"material": "amorphous SiO₂/largely crystalline HfO₂ with an oxide layer of 75% Sr and 25% Ta", "family": "dipole layers between amorphous silica and largely crystalline hafnia", "design": {"dopant": "Sr", "codopant": "Ta", "share": 25}, "added_cations_1e14_per_cm2": {"Sr": 5.44, "Ta": 1.81}, "method": "Learned potentials made this structure. NEP89 quenched the two films, and PET-MAD relaxed them, and then, with every mass set to 25 u, melted the middle of the stack at 5000 K, held it at 3200 K for 4.5 ps, cooled it to 1400 K in 9 ps and then to 100 K, and relaxed it. r²SCAN at 500 eV (PAW, Γ point, dipole correction) then relaxed it for up to 12 steps, towards 0.12 eV/Å. Atoms tagged 0 stayed where the potentials put them, and those tagged 2 moved as one body. The undoped stacks' and crystalline oxides' values were calculated beforehand in the DFT code, with the same PAW files. A threshold shift is the vacuum step of a blank, which is the same stack with a layer of HfO₂, less this stack's.", "check_against_measurements": "This method missed its check: for six elements, differences between mean shifts were 0.32 V off, where 0.25 was allowed and predicting no change gives 0.44. That supports a large change's direction, and not its size. The other quantities are unchecked. Measured with Sr alone, in other stacks: the most negative of five caps of unknown dose (Kirsch et al., Applied Physics Letters, 2008), whose shifts were 0.25 to 0.6 V in size (Sivasubramani et al., VLSI Symposium 2007).", "limits": "There is no silicon channel, gate metal or fixed charge, and the layer was put at the interface by hand. The potentials have no explicit long-range electrostatics. PET-MAD's energies favour large dipoles more than r²SCAN's do, so it probably exaggerates differences between layers. The slab's free faces can set its gap. The melt's height is fixed by an assumed volume for each oxide, which the added thickness mostly repeats.", "note": "This is one small glass. Its step scatters from glass to glass by 0.6 to 1.2 V, depending on the layer, so only the mean of many is a prediction. A state's shares are as the DFT code divides it among the atoms, and another division would give other shares.", "zero_of_the_shifts": "The blank only adds HfO₂ to HfO₂, which should shift nothing, yet its vacuum step lies 0.26 ± 0.05 V from that of the stack with no layer, for an unknown cause. So the zero of these shifts is unsure by about that much, and those from the blank were mostly more negative than the measured ones.", "threshold_shift_of_all_cells_V": {"mean": -0.908, "standard_error": 0.078, "cells": 128, "mean_from_the_stack_with_no_layer": -0.643}, "r2SCAN": {"vacuum_step_hafnia_less_silica_eV": -1.412, "slab_gap_eV": 4.005, "highest_filled_state_shares": {"O": 0.94, "Si": 0.05, "Hf": 0.0, "Sr": 0.01, "Ta": 0.0}, "lowest_empty_state_shares": {"O": 0.39, "Si": 0.0, "Hf": 0.59, "Sr": 0.01, "Ta": 0.01}, "threshold_shift_V": -0.41, "largest_force_left_eV_per_angstrom": 0.12, "dopants": {"Sr": {"effective_coordination_number": 5.53, "oxygen_bond_angstrom": 2.514, "share_of_its_oxygens_on_Si": 0.61, "share_of_its_oxygens_on_Hf": 0.36}, "Ta": {"effective_coordination_number": 5.0, "oxygen_bond_angstrom": 1.937, "share_of_its_oxygens_on_Si": 0.18, "share_of_its_oxygens_on_Hf": 0.64}}, "Si_O_Si_bridges": 43, "oxygens_on_one_Si": 10, "O_O_bonds": 0}, "structure_from_the_learned_potentials": {"cell_angstrom": [10.5, 10.5, 29.0], "elements": "O O Si O O O O O O Si Si Si Si O O Si O Si O O O Si Si O O Si O O Si O O O O Si O Si Si O O Si O O O O O O O O Si O O O Si O O O O Si Si Si Si O Si Si O O O O O Si O O Hf O O Hf O Hf Hf O O O Hf Hf O O Hf O Hf O Hf O O O Hf O Hf O O O O O Hf O O O O O O O O O O O O O O O O Hf O O Hf Hf O O O Hf O O Hf Hf O O O Hf O O Hf Hf O Hf Hf Hf O O O O Sr Sr Ta Sr O Sr Sr O O O O Sr Ta O O", "tags": "1100100101001000111011101110101010011110011010010110010101100001001110102121212121212111222222121111122122221112111121111112112222112222122121221111111111111111111", "positions_angstrom": [[10.202, 5.749, 13.663], [4.298, 8.573, 9.785], [0.344, 5.976, 6.106], [9.718, 9.804, 5.295], [4.397, 0.846, 13.794], [4.152, 6.838, 7.793], [7.251, 0.693, 5.179], [8.415, 4.997, 11.671], [0.529, 8.757, 7.414], [4.661, 7.714, 12.797], [0.458, 9.596, 8.786], [3.5, 6.407, 6.366], [3.468, 5.409, 11.447], [6.832, 5.11, 6.656], [0.654, 3.058, 7.838], [5.507, 4.121, 6.525], [7.016, 0.107, 9.622], [7.553, 7.96, 12.283], [8.355, 5.603, 9.057], [6.113, 8.684, 7.799], [0.863, 2.322, 10.56], [5.374, 3.804, 9.66], [7.619, 5.723, 10.458], [4.323, 5.068, 5.909], [8.746, 9.084, 12.317], [10.198, 9.204, 11.453], [8.104, 4.224, 14.168], [5.189, 3.599, 8.033], [0.139, 2.062, 9.119], [5.562, 2.706, 5.653], [6.189, 5.126, 10.069], [8.28, 10.356, 7.382], [4.299, 7.779, 14.326], [6.818, 10.139, 8.066], [4.544, 0.043, 5.263], [1.547, 1.268, 11.648], [3.093, 1.588, 14.311], [3.384, 8.515, 12.051], [9.769, 9.364, 9.873], [5.759, 1.071, 5.816], [3.595, 9.379, 7.413], [2.753, 6.523, 10.436], [6.286, 2.509, 10.125], [9.48, 6.137, 7.036], [2.877, 0.703, 11.09], [8.721, 3.647, 7.387], [3.735, 7.748, 5.404], [1.784, 9.008, 9.595], [0.486, 8.895, 5.779], [9.013, 2.005, 9.492], [7.515, 7.3, 10.817], [1.92, 6.02, 6.584], [4.563, 8.34, 8.217], [7.794, 1.257, 11.859], [1.916, 9.595, 5.335], [4.009, 4.094, 10.539], [0.292, 7.362, 5.21], [2.812, 8.153, 10.512], [7.658, 1.531, 10.304], [8.717, 0.44, 5.911], [3.476, 9.358, 5.785], [0.119, 4.393, 5.628], [10.071, 3.192, 6.622], [8.708, 5.449, 13.235], [9.642, 1.796, 5.909], [0.574, 0.648, 8.41], [0.704, 8.05, 11.77], [1.806, 1.891, 13.225], [3.403, 3.041, 15.021], [8.234, 5.179, 7.524], [6.069, 8.624, 12.543], [5.866, 0.78, 7.412], [6.547, 5.89, 22.294], [7.684, 5.299, 17.9], [4.798, 7.004, 22.003], [4.325, 4.436, 16.198], [6.546, 4.517, 23.766], [4.671, 4.388, 19.678], [1.3, 3.226, 23.394], [2.894, 8.447, 19.346], [3.049, 4.517, 23.765], [6.407, 8.351, 19.994], [8.298, 8.477, 23.39], [3.006, 1.771, 18.666], [1.301, 9.732, 21.807], [1.112, 2.912, 18.507], [8.116, 4.377, 19.71], [9.964, 8.263, 20.021], [3.047, 5.89, 22.292], [3.048, 9.767, 23.766], [10.048, 0.644, 22.29], [10.048, 4.52, 23.767], [3.048, 2.076, 23.821], [6.548, 7.326, 23.819], [1.073, 9.362, 19.648], [1.3, 4.481, 21.81], [6.403, 6.996, 18.486], [9.975, 5.22, 20.008], [3.128, 5.674, 20.222], [4.959, 8.301, 17.834], [7.187, 2.487, 16.571], [8.296, 4.482, 21.811], [8.298, 3.226, 23.394], [0.206, 9.236, 14.765], [10.048, 2.078, 23.818], [3.047, 7.326, 23.817], [4.798, 1.755, 22.004], [10.048, 7.329, 23.818], [8.711, 2.727, 18.842], [9.637, 4.457, 16.354], [6.465, 5.68, 20.143], [8.296, 9.731, 21.806], [8.264, 0.286, 18.16], [2.496, 0.635, 15.525], [4.694, 5.73, 18.037], [4.857, 0.608, 18.131], [8.298, 7.006, 22.002], [1.524, 6.019, 18.305], [6.347, 3.153, 19.66], [6.743, 1.589, 18.447], [3.183, 0.428, 20.182], [6.544, 0.372, 20.123], [10.12, 1.437, 18.218], [6.548, 0.641, 22.294], [10.118, 0.404, 20.043], [3.08, 3.16, 20.089], [10.047, 9.77, 23.76], [1.299, 8.476, 23.39], [4.798, 9.728, 21.809], [1.3, 1.758, 22.003], [8.281, 9.337, 19.642], [1.428, 4.572, 19.683], [4.799, 4.479, 21.808], [6.549, 2.076, 23.82], [6.549, 9.767, 23.765], [4.799, 8.474, 23.392], [2.488, 8.538, 16.384], [8.298, 1.757, 22.002], [3.048, 0.641, 22.294], [3.084, 7.106, 17.682], [1.298, 7.006, 22.002], [4.743, 9.577, 19.608], [10.047, 5.892, 22.294], [4.799, 3.225, 23.392], [2.525, 5.081, 12.685], [7.976, 8.058, 18.031], [0.28, 0.195, 11.971], [7.8, 6.83, 13.412], [9.136, 0.624, 13.811], [5.085, 0.327, 11.518], [1.038, 9.92, 16.229], [1.677, 7.352, 13.778], [2.896, 5.742, 16.027], [1.178, 4.141, 14.506], [9.864, 6.675, 17.613], [6.119, 5.08, 15.762], [4.251, 3.227, 17.83], [1.559, 0.423, 18.17], [0.246, 8.975, 17.703], [4.6, 9.678, 15.699], [7.82, 4.184, 16.082], [10.279, 0.995, 16.258], [4.781, 6.269, 12.071]]}, "structure_after_r2SCAN": {"cell_angstrom": [10.5, 10.5, 29.0], "elements": "O O Si O O O O O O Si Si Si Si O O Si O Si O O O Si Si O O Si O O Si O O O O Si O Si Si O O Si O O O O O O O O Si O O O Si O O O O Si Si Si Si O Si Si O O O O O Si O O Hf O O Hf O Hf Hf O O O Hf Hf O O Hf O Hf O Hf O O O Hf O Hf O O O O O Hf O O O O O O O O O O O O O O O O Hf O O Hf Hf O O O Hf O O Hf Hf O O O Hf O O Hf Hf O Hf Hf Hf O O O O Sr Sr Ta Sr O Sr Sr O O O O Sr Ta O O", "tags": "1100100101001000111011101110101010011110011010010110010101100001001110102121212121212111222222121111122122221112111121111112112222112222122121221111111111111111111", "positions_angstrom": [[9.857, 5.842, 13.939], [4.276, 8.567, 9.783], [0.344, 5.976, 6.106], [9.718, 9.804, 5.295], [4.047, 0.732, 13.723], [4.152, 6.838, 7.793], [7.251, 0.693, 5.179], [8.422, 5.144, 11.648], [0.529, 8.757, 7.414], [4.467, 7.648, 12.761], [0.458, 9.596, 8.786], [3.5, 6.407, 6.366], [3.306, 5.357, 11.35], [6.832, 5.11, 6.656], [0.654, 3.058, 7.838], [5.507, 4.121, 6.525], [6.977, 0.083, 9.627], [7.306, 8.02, 12.174], [8.3, 5.622, 9.045], [6.113, 8.684, 7.799], [0.736, 2.32, 10.549], [5.305, 3.778, 9.651], [7.547, 5.755, 10.428], [4.323, 5.068, 5.909], [8.453, 9.17, 12.139], [9.949, 9.114, 11.338], [7.7, 4.287, 13.971], [5.189, 3.599, 8.033], [0.075, 2.057, 9.086], [5.562, 2.706, 5.653], [6.148, 5.057, 10.118], [8.28, 10.356, 7.382], [4.131, 7.666, 14.289], [6.818, 10.139, 8.066], [4.544, 0.043, 5.263], [1.362, 1.17, 11.561], [2.765, 1.515, 14.227], [3.178, 8.421, 12.006], [9.668, 9.312, 9.732], [5.759, 1.071, 5.816], [3.595, 9.379, 7.413], [2.677, 6.486, 10.298], [6.168, 2.451, 10.081], [9.48, 6.137, 7.036], [2.729, 0.668, 11.031], [8.721, 3.647, 7.387], [3.735, 7.748, 5.404], [1.714, 8.976, 9.647], [0.486, 8.895, 5.779], [8.938, 1.983, 9.427], [7.284, 7.323, 10.728], [1.92, 6.02, 6.584], [4.563, 8.34, 8.217], [7.685, 1.364, 11.815], [1.916, 9.595, 5.335], [3.911, 4.06, 10.475], [0.292, 7.362, 5.21], [2.798, 8.096, 10.428], [7.578, 1.538, 10.25], [8.717, 0.44, 5.911], [3.476, 9.358, 5.785], [0.119, 4.393, 5.628], [10.071, 3.192, 6.622], [8.45, 5.554, 13.239], [9.642, 1.796, 5.909], [0.574, 0.648, 8.41], [0.256, 7.848, 11.732], [1.486, 1.756, 13.146], [3.072, 3.023, 14.746], [8.234, 5.179, 7.524], [5.811, 8.634, 12.458], [5.866, 0.78, 7.412], [5.933, 5.777, 21.942], [7.154, 5.202, 17.569], [4.184, 6.89, 21.651], [3.867, 4.443, 15.918], [5.931, 4.404, 23.414], [4.067, 4.278, 19.337], [0.685, 3.113, 23.042], [2.301, 8.351, 19.048], [2.435, 4.404, 23.413], [5.858, 8.248, 19.679], [7.684, 8.364, 23.038], [2.421, 1.673, 18.295], [0.686, 9.619, 21.456], [0.526, 2.814, 18.154], [7.532, 4.284, 19.378], [9.356, 8.158, 19.658], [2.432, 5.777, 21.94], [2.433, 9.654, 23.414], [9.434, 0.53, 21.938], [9.434, 4.407, 23.415], [2.434, 1.963, 23.469], [5.934, 7.213, 23.467], [0.466, 9.235, 19.328], [0.685, 4.368, 21.458], [5.856, 6.91, 18.168], [9.384, 5.108, 19.682], [2.515, 5.581, 19.852], [4.388, 8.202, 17.588], [6.529, 2.356, 16.241], [7.682, 4.368, 21.46], [7.684, 3.113, 23.042], [-0.05, 9.268, 14.436], [9.434, 1.965, 23.466], [2.433, 7.213, 23.465], [4.184, 1.642, 21.652], [9.434, 7.216, 23.466], [8.078, 2.593, 18.57], [9.097, 4.076, 16.215], [5.882, 5.579, 19.801], [7.682, 9.618, 21.454], [7.668, 0.186, 17.788], [2.147, 0.707, 15.537], [4.128, 5.659, 17.725], [4.284, 0.508, 17.822], [7.683, 6.893, 21.651], [0.905, 5.923, 17.925], [5.744, 3.07, 19.337], [6.157, 1.5, 18.143], [2.61, 0.346, 19.833], [5.958, 0.265, 19.789], [9.529, 1.378, 17.884], [5.933, 0.528, 21.942], [9.486, 0.287, 19.694], [2.476, 3.054, 19.726], [9.433, 9.656, 23.408], [0.685, 8.364, 23.038], [4.183, 9.615, 21.457], [0.685, 1.645, 21.651], [7.695, 9.249, 19.289], [0.814, 4.486, 19.309], [4.185, 4.366, 21.456], [5.934, 1.963, 23.468], [5.934, 9.654, 23.413], [4.184, 8.361, 23.041], [2.112, 8.499, 16.068], [7.683, 1.644, 21.651], [2.433, 0.528, 21.942], [2.513, 7.02, 17.399], [0.683, 6.893, 21.65], [4.158, 9.48, 19.296], [9.433, 5.779, 21.942], [4.185, 3.112, 23.04], [2.262, 5.031, 12.503], [7.419, 7.956, 17.671], [0.116, 0.084, 11.794], [7.546, 6.933, 13.351], [8.972, 0.645, 13.632], [4.938, 0.391, 11.461], [0.654, 9.849, 15.998], [1.429, 7.311, 13.669], [2.371, 5.684, 15.702], [0.845, 4.044, 14.247], [9.295, 6.56, 17.031], [5.661, 5.051, 15.485], [3.68, 3.159, 17.501], [0.928, 0.309, 17.929], [-0.178, 8.748, 17.323], [4.295, 9.626, 15.568], [7.288, 4.025, 15.843], [9.808, 0.886, 15.971], [4.591, 6.203, 12.036]]}, "run_times": ["melt and quench of 2 cells with the learned potential PET-MAD, 64 runs (163 atoms): 2,571 to 5,003 s each on 4 vCPUs (AMD EPYC, Intel Xeon).", "r²SCAN relaxation, 128 runs (163 atoms): 130 to 856 s each on 16 vCPUs (AMD EPYC, Intel Xeon).", "HSE06 single point, 4 runs (163 atoms): 419 to 709 s each on 16 vCPUs (AMD EPYC, Intel Xeon)."]}